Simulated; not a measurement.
{"formula": "U5Re3C8", "space_group": "P4/mbm", "property": "orbital make-up of the electronic states", "method": {"name": "r²SCAN, with Löwdin's projections of the states", "program": "our DFT code", "known_error": "In our tests on 61 crystals, our DFT code and VASP agreed within 0.05 eV on a centre and 1 point on a share nine times in ten, but another choice of orbitals often changes a share by 10 to 60% of itself, and typically moves a centre by 0.1 eV, or by 0.3 for an early metal's d and 0.7 for a metal's p."}, "notes": ["Our DFT code projects the states on free atoms' orbitals, made orthogonal by Löwdin's method, and our own script averages over energy, so counts and shares are approximate.", "A shell's centre is the mean energy of the middle 80% of its filled states, over all its element's atoms, and its marks are the means around their 10% and 90% points. Its count includes its share of the bonds, so a formally empty shell has one too.", "Energies are from the Fermi level, and states are counted down to −12 eV, or −17 for U 6d and C 2p. A shell may have gaps between its marks, so its centre is a mean and needn't be a level. Weight in a distant band can pull a mark far out, and the centre too.", "In reality the 5f states of U are much changed by spin–orbit coupling and by correlation, which are left out, so their figures are only a rough guide.", "Densities of states are of both spins, and are converged to about 5%, except beside narrow peaks and in dips. Those at the Fermi level are averaged over about 0.1 eV, so beside a steep edge they take in its tail.", "The rest of the states lies in shells that aren't named, such as most elements' outer s, or in no orbital, as between the atoms. Most metals' empty p shells aren't projected on, so their neighbours' counts and shares take in part of that weight.", "The d shell of U is wide enough to take in part of the neighbours' states, so its weight in the filled states and at the Fermi level can be too high.", "These states are calculated without spin–orbit coupling, which would split Re 5d.", "The remaining notes are on the crystal's structure and ground state.", "A partly filled 5f shell has several states in r²SCAN, and a calculation can end in one that is up to 0.1 eV per atom above the lowest, with another gap and another ranking of the magnetic orders. In our tests, r²SCAN's volumes for metals with moments on uranium ran from 4% too small to 7% too large. In our tests against measurement, r²SCAN bound uranium's carbides too weakly, by 0.05 to 0.3 eV per atom, and most where they have least carbon.", "DFT can miss strong correlation in the 5f bands of uranium, so the real states at the Fermi level may be quite different.", "r²SCAN can give a metal moments that are too large, or that the real one lacks, and can choose the wrong order."], "caution": "The crystal's structure or ground state is in some doubt; see the notes after the results.", "values": {"filled_shells": {"U 6d": {"electrons_per_atom": 2.6, "centre_eV": null, "lower_mark_eV": null, "upper_mark_eV": -1.2}, "U 5f": {"electrons_per_atom": 2.8, "centre_eV": -1.14, "lower_mark_eV": -3.9, "upper_mark_eV": -0.2}, "Re 5d": {"electrons_per_atom": 5.4, "centre_eV": -3.72, "lower_mark_eV": null, "upper_mark_eV": -1.0}, "C 2p": {"electrons_per_atom": 3.0, "centre_eV": -3.53, "lower_mark_eV": -5.8, "upper_mark_eV": -1.4}}, "states_at_the_fermi_level_per_eV_per_atom": 0.6, "mean_states_per_eV_per_atom_in_ranges_from_the_fermi_level": {"−1.5 to 0 eV": 0.67, "−0.3 to 0 eV": 0.82, "0 to 0.3 eV": 0.68, "0 to 1.5 eV": 1.34}, "shares_at_the_fermi_level_percent": {"U 5f": 69, "Re 5d": 13, "U 6d": 9, "C 2p": 7, "the rest": 2}, "states_at_the_fermi_level_per_eV_per_atom_of_its_element": {"U 6d": 0.17, "U 5f": 1.31, "Re 5d": 0.42, "C 2p": 0.089}}, "structure": {"cell": {"a": 11.403, "c": 3.285}, "sites": [["U", "2c", 0, 0.5, 0.5], ["U", "8i", 0.0423, 0.2275, 0], ["Re", "2b", 0, 0, 0.5], ["Re", "4h", 0.2057, 0.7057, 0.5], ["C", "4g", 0.1197, 0.6197, 0], ["C", "4h", 0.3491, 0.8491, 0.5], ["C", "8j", 0.0993, 0.8488, 0.5]], "relaxed_in": "r²SCAN", "starting_structure": "a measured one from the Crystallography Open Database"}, "ground_state": {"method": "r²SCAN", "program": "our DFT code", "energy_above_hull_meV_per_atom": 0, "magnetic_order": "ferrimagnetic", "kind_of_order_is_decided_in_this_method": false}, "notes_on_the_results": {"notes": ["Part of U 6d lies far down, among the s bands, which pull its lower mark down to −11.0 eV, and can pull its centre too, which comes out at −4.47 eV, so neither is given as a value.", "Part of Re 5d lies far down, among the s bands, which pull its lower mark down to −7.8 eV, so that isn't given as a value.", "Within 1.5 eV of the Fermi level the density of states, per eV and atom and averaged over about 0.1 eV, is highest (2.43) at the upper end of that range. Within 1.5 eV of the Fermi level it is lowest (0.45) at −1.00 eV.", "The remaining notes are on the crystal's structure and ground state.", "The ground state's moments on uranium are the spins alone, without the orbital moments that spin–orbit coupling brings. The real moments on uranium, and their order, may be quite different, and in many such metals they vanish.", "The magnetic order is undecided, since the lowest states are too close to rank with confidence.", "In its magnetic order, a distortion strains the crystal by up to 0.3% and shifts atoms by up to 0.03 Å, which is averaged out in the structure that is given.", "Spin–orbit coupling takes the ground state's density of states at the Fermi level from 0.60 to 0.81 per eV per atom. So large a change may come from a sharp peak, and is then unreliable."]}, "run_times": {"this_property": ["Our DFT code, r²SCAN single point with density of states (32 atoms, 99 k-points, 720-point k-mesh for the density of states, spin-polarised): 13 min on 16 vCPUs (AMD EPYC)."]}}